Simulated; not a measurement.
{"material": "amorphous Ta₄₂Te₅₈ oxide", "nominal_atomic_percent": {"O": 68.85, "Ta": 13.08, "Te": 18.07}, "how_its_cells_were_made": "The learned potential PET-MAD-S 1.6 cooled 6 melts of about 100 atoms (starting temperature 3600 to 4400 K) at 78 to 96 K/ps, with its pressure corrected to DFT's, to 45% of their starting temperature, and then to 300 K in a few ps. VASP, in r²SCAN+rVV10 without spin, then relaxed each glass's atoms and volume at 0 K. Springs kept the hot anions from pairing. So fast a quench leaves more disorder than a real glass has, and the composition may really crystallise or unmix.", "cell": "Number 1 of 6. One cell's values scatter about the glass's.", "atoms_in_the_cell": {"O": 71, "Ta": 14, "Te": 18}, "structure": {"method": "A learned potential's quench, last relaxed in r²SCAN+rVV10 by our DFT code.", "cubic_cell_side_angstrom": 11.459, "positions_angstrom": {"O": [[5.77, 6.07, 2.47], [10.01, 4.37, 0.83], [2.74, 10.12, 5.24], [1.47, 7.38, 5.04], [5.99, 0.12, 4.06], [9.44, 9.66, 7.33], [0.65, 0.78, 4.61], [6.65, 6.68, 9.69], [3.91, 6.33, 9.75], [8.68, 9.88, 10.23], [7.18, 7.77, 3.91], [5.96, 1.46, 10.2], [1.67, 0.0, 0.93], [1.32, 7.58, 7.87], [0.27, 4.81, 7.5], [5.02, 11.01, 6.52], [0.25, 9.48, 6.04], [10.83, 8.56, 9.52], [3.57, 11.32, 2.89], [1.92, 8.19, 10.56], [5.6, 11.36, 1.2], [7.53, 2.51, 7.27], [3.25, 1.48, 4.9], [7.27, 4.11, 10.41], [8.91, 1.83, 2.89], [7.85, 10.0, 5.29], [5.21, 9.23, 4.26], [3.45, 1.45, 11.42], [3.09, 9.6, 7.91], [7.63, 4.11, 2.42], [0.64, 5.98, 2.61], [3.9, 7.99, 6.26], [11.35, 2.0, 7.3], [5.25, 4.33, 6.51], [10.63, 0.38, 1.89], [2.69, 5.39, 6.19], [3.31, 5.5, 3.51], [9.57, 6.18, 3.47], [2.45, 2.97, 7.33], [1.72, 1.47, 9.55], [9.22, 0.57, 8.53], [9.68, 3.23, 8.99], [0.07, 8.39, 2.82], [10.92, 11.18, 10.72], [6.71, 9.03, 0.45], [4.94, 3.41, 2.59], [9.44, 3.89, 6.19], [8.44, 6.63, 1.33], [3.32, 6.65, 1.0], [7.49, 5.25, 7.65], [11.16, 6.94, 0.18], [9.35, 5.82, 9.67], [2.77, 3.96, 0.99], [5.27, 4.99, 0.11], [5.93, 9.64, 8.98], [0.34, 10.98, 8.28], [6.31, 8.09, 6.65], [1.64, 3.57, 4.6], [9.44, 1.23, 5.66], [10.06, 10.47, 4.14], [1.21, 4.15, 9.9], [3.74, 3.31, 9.83], [11.22, 2.59, 3.22], [9.78, 6.6, 6.88], [0.44, 2.42, 0.58], [3.29, 9.26, 1.08], [4.38, 10.71, 10.6], [9.51, 8.83, 1.32], [9.05, 2.19, 11.44], [6.69, 2.76, 4.65], [7.34, 5.39, 4.85]], "Ta": [[4.28, 5.06, 1.72], [9.04, 4.03, 10.54], [4.11, 11.28, 4.75], [7.0, 4.01, 6.16], [10.45, 7.0, 1.92], [7.64, 5.97, 3.01], [10.13, 10.41, 9.03], [9.37, 2.1, 7.47], [1.94, 8.7, 6.49], [4.93, 9.43, 7.47], [1.98, 2.94, 11.07], [3.59, 11.09, 1.03], [10.21, 0.9, 4.04], [10.19, 2.55, 1.41]], "Te": [[8.35, 8.29, 11.33], [0.52, 7.13, 9.74], [1.42, 1.03, 7.72], [1.67, 1.98, 3.56], [10.7, 5.26, 5.94], [6.31, 10.91, 10.9], [5.49, 5.12, 9.7], [0.03, 10.5, 0.88], [5.47, 7.43, 5.09], [6.98, 9.96, 3.64], [3.48, 4.2, 5.01], [6.66, 2.51, 2.81], [9.82, 9.14, 5.55], [1.75, 7.4, 3.18], [8.25, 6.75, 8.41], [4.2, 1.45, 9.6], [3.75, 7.87, 11.07], [2.13, 4.66, 8.04]]}}, "density": {"method": "The volume that VASP's r²SCAN+rVV10 gave after the learned potential's quench.", "known_error": "It was 4% from the measured density (root mean square) in 45 oxide glasses and dense films.", "g_per_cm3": 6.58}, "thermal_conductivity": {"method": "Calculated by the harmonic theory of Allen and Feldman, in r²SCAN+rVV10 without spin, by our plane-wave PAW DFT code. That relaxed the cell's atoms again at its volume, to 0.003 eV/Å, and found its force constants by perturbation theory, at 500 eV and Γ. They were interpolated to 4×4×4 wavevectors, with the long-ranged forces of the Born charges. A mode's diffusivity sums its couplings to the others by the heat flux, and we gave that sum's delta function a Gaussian's standard deviation of 0.98 meV, which is four spacings of the lower half of the modes. The modes have Bose–Einstein statistics, and the structure is frozen at every temperature. Anharmonicity, the long free paths of sound waves, any electrons' heat and a film's interfaces are left out.", "known_error": "It usually reads low, and it failed its check on films. For about 55 bulk oxide glasses at room temperature, it gave a median 0.8 of the measured value, and 0.65 to 1.1 for eight in ten. About a quarter of those were measured as diffusivities, which we multiplied by our own heat capacities. For 19 oxide and nitride films the median was 0.8 too, but that range was 0.5 to 1.6, and it predicted the changes between one laboratory's films no better than assuming none. In–Zn and In–Ga–Zn oxides read 0.45 to 0.75, and no oxide of Hf or Zr could be checked. Other temperatures are nearly unchecked, and the cold values can be much lower still, as Si₃N₄'s was at 100 K.", "at_300_k_w_per_m_k": 0.602, "along_x_y_and_z_at_300_k_w_per_m_k": [0.638, 0.509, 0.657], "by_temperature_w_per_m_k": {"100 K": 0.317, "150 K": 0.423, "200 K": 0.501, "250 K": 0.559, "300 K": 0.602, "400 K": 0.658, "500 K": 0.69, "600 K": 0.71}}, "dielectric_response": {"method": "Perturbation theory in r²SCAN+rVV10 by our DFT code, on a shifted 2×2×2 mesh, with the ions' part from the harmonic modes at Γ. One soft mode can dominate that part in a cell.", "known_error": "These weren't themselves checked against measurements. In 356 oxide cells both constants were a median 2% above those of a method in VASP, whose static constant erred by about 25% against measured oxides. That one was 1.6 to 1.8 times too high for five of nine films with much La or Zr, and only 0.4 to 0.6 of the four highest measured constants, those of Nb₂O₅, SrTa₂O₆, LaLuO₃ and a bismuth borate.", "electronic_dielectric_constant": 4.58, "static_dielectric_constant": 22.1, "mean_born_charges_e": {"O": -2.42, "Ta": 6.45, "Te": 4.54}}, "run_times": ["r²SCAN+rVV10 relaxation, perturbation theory with a field and Allen–Feldman sums in our DFT code (103 atoms): 658 s on 16 vCPUs (AMD EPYC)."]}